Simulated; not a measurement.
{"formula": "C6H20N2O9Pt", "space_group": "P-1", "property": "Bader charges", "method": {"name": "r²SCAN+rVV10, with Bader's analysis of the density", "program": "our DFT code", "known_error": "In our tests on over 100 crystals, our DFT code's and VASP's mean charges of an element differed by 0.01 e in the median, and by about 0.3 e at most, in perchlorates, where our DFT code's match a calculation with all the electrons."}, "notes": ["Sites are numbered by element in the order of the structure's list, and are given only where an element's atoms differ by 0.05 e or more.", "A Bader charge is not an oxidation state: in a salt it's usually smaller, and in an alloy it also counts how the atoms share the space.", "Our own script averages the atoms' charges, and gives any maximum of the density on a bond between two like atoms of a non-metal or metalloid to those atoms.", "The values leave out spin–orbit coupling.", "The remaining notes are on the crystal's structure and ground state.", "In a crystal of molecules, the gap in r²SCAN+rVV10 was typically 35 to 45% narrower than by G₀W₀ in our tests."], "caution": "The crystal's structure or ground state is in some doubt; see the notes after the results.", "structure": {"cell": {"a": 5.937, "b": 9.578, "c": 11.175, "alpha": 99.39, "beta": 98.42, "gamma": 87.33}, "sites": [["N", "2i", 0.1085, 0.1636, 0.4574], ["N", "2i", 0.2679, 0.6456, 0.5949], ["H", "2i", 0.0351, 0.3832, 0.9172], ["H", "2i", 0.0441, 0.0946, 0.3819], ["H", "2i", 0.1389, 0.3905, 0.6834], ["H", "2i", 0.1957, 0.2401, 0.4296], ["H", "2i", 0.1303, 0.6598, 0.9013], ["H", "2i", 0.1567, 0.4475, 0.3281], ["H", "2i", 0.1231, 0.0772, 0.1261], ["H", "2i", 0.2079, 0.5114, 0.1239], ["H", "2i", 0.1525, 0.1508, 0.0193], ["H", "2i", 0.1736, 0.5552, 0.5857], ["H", "2i", 0.2167, 0.1003, 0.509], ["H", "2i", 0.2279, 0.3082, 0.2395], ["H", "2i", 0.2548, 0.9645, 0.8216], ["H", "2i", 0.2526, 0.7074, 0.6774], ["H", "2i", 0.2841, 0.8751, 0.0283], ["H", "2i", 0.3784, 0.5627, 0.9475], ["H", "2i", 0.3552, 0.9206, 0.6303], ["H", "2i", 0.4393, 0.6204, 0.6], ["H", "2i", 0.4576, 0.2186, 0.9302], ["H", "2i", 0.4917, 0.8807, 0.8395], ["Pt", "2i", 0.1592, 0.7567, 0.458], ["C", "2i", 0.0861, 0.8492, 0.2159], ["C", "2i", 0.1501, 0.6096, 0.0904], ["C", "2i", 0.2545, 0.6421, 0.9797], ["C", "2i", 0.2671, 0.745, 0.1738], ["C", "2i", 0.3577, 0.778, 0.0574], ["C", "2i", 0.4575, 0.6951, 0.2655], ["O", "2i", -0.005, 0.5807, 0.3714], ["O", "2i", 0.0244, 0.0822, 0.8611], ["O", "2i", 0.036, 0.87, 0.3248], ["O", "2i", 0.2079, 0.1532, 0.1062], ["O", "2i", 0.2581, 0.361, 0.3218], ["O", "2i", 0.3457, 0.8845, 0.7869], ["O", "2i", 0.3337, 0.9257, 0.543], ["O", "2i", 0.3646, 0.3472, 0.7754], ["O", "2i", 0.4352, 0.6859, 0.3772]], "relaxed_in": "r²SCAN+rVV10", "starting_structure": "a measured one from the Crystallography Open Database"}, "values": {"mean_charges_e": {"N": -1.1, "H": 0.4, "Pt": 1.59, "C": 0.56, "O": -1.2}, "charges_of_unlike_sites_e": {"H1": 0.05, "H2": 0.44, "H3": 0.63, "H4": 0.5, "H5": 0.02, "H6": 0.65, "H7": 0.62, "H8": 0.03, "H9": 0.62, "H10": 0.5, "H11": 0.52, "H12": 0.61, "H13": 0.63, "H14": 0.47, "H15": 0.03, "H16": 0.04, "H17": 0.59, "H18": 0.5, "H19": 0.05, "H20": 0.63, "C1": 1.66, "C2": -0.01, "C3": 0.01, "C4": -0.02, "C5": 0.01, "C6": 1.7, "O1": -1.16, "O2": -1.28, "O3": -1.15, "O4": -1.24, "O5": -1.27, "O6": -1.26, "O7": -1.08, "O8": -1.24, "O9": -1.14}, "mean_basin_volumes_Å3": {"N": 13.6, "H": 3.5, "Pt": 12.8, "C": 7.4, "O": 16.7}}, "ground_state": {"method": "r²SCAN+rVV10", "program": "our DFT code", "energy_above_hull_meV_per_atom": 150, "magnetic_order": "none"}, "notes_on_the_results": {"notes": ["The remaining notes are on the crystal's structure and ground state.", "The crystal's relaxation moved far from the starting structure."]}, "run_times": {"this_property": ["Our DFT code, r²SCAN+rVV10 single point with Bader charges (76 atoms, 72 k-points): 34 s on 16 vCPUs (AMD EPYC)."]}}